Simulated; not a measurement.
{"formula": "Ag6GaSn", "space_group": "P4/mmm", "property": "optical response and colour of a metal", "method": {"name": "r²SCAN", "program": "dft", "known_error": "In our tests on 21 metals, its reflectance near 633 nm missed the measured one by 4 percentage points in the median, but by 19 to 28 in copper, TiN and AuAl₂, and in an earlier test by 38 in VN."}, "notes": ["The spectrum is that of independent particles, without local fields or spin–orbit coupling. The free electrons' damping isn't calculated, but taken as 0.1 eV. The transitions between bands are smeared by 0.1 eV, and their lifetimes, which would smooth peaks and dips, are left out.", "A reflectance is a flat surface's at normal incidence, and the colour is that of its mirror reflection in daylight. They and ε are means over polarisations. The film is free-standing and has that mean ε, and the sunlight is AM1.5G. The sphere is far smaller than the wavelength, and a value for a range is a mean over photon energy. The dip is the lowest clear local minimum from 390 to 750 nm, and its place is only rough.", "r²SCAN puts the filled d bands of Ag too high, so any transitions from them begin too low, in a true metal by some tenths of an eV.", "The lowest plasmon is taken as the first energy at which ε₁ rises through zero with an ε₂ under 2, or under 5 if that zero is sharp.", "The remaining notes are on the crystal's structure and ground state.", "r²SCAN puts grey tin, the reference for Sn, about 0.1 eV per atom too far below white tin, the metal (against the real difference in Mehl et al., arXiv:2010.07168). So a metal's formation energy can be about 0.1 eV too high for each Sn atom, as our fit to measured intermetallics also finds, with a wide scatter. That changes its energy above the hull only where elemental Sn is a competing phase."], "structure": {"cell": {"a": 4.146, "c": 8.332}, "sites": [["Ag", "1a", 0, 0, 0], ["Ag", "1b", 0, 0, 0.5], ["Ag", "4i", 0, 0.5, 0.2393], ["Ga", "1c", 0.5, 0.5, 0], ["Sn", "1d", 0.5, 0.5, 0.5]], "relaxed_in": "r²SCAN", "starting_structure": "a calculated one from the Alexandria database"}, "values": {"unscreened_plasma_energy_of_free_electrons_eV": 7.85, "least_unscreened_plasma_energy_over_polarisations_eV": 7.72, "polarisation_of_plasmon_and_onset": "none, as they are those of the mean ε", "lowest_plasmon_eV": null, "interband_onset_eV": null, "reflectance_percent": {"450 nm": 56, "550 nm": 81, "633 nm": 89, "650 nm": 89}, "permittivity_at_633_nm": {"ε1": -19, "ε2": 5.4}, "dip_in_reflectance": {"wavelength_nm": 470, "reflectance_percent": 53}, "interband_ε2": {"0.5 eV": 70, "0.75 eV": 34, "1 eV": 33, "1.25 eV": 20, "1.5 eV": 13, "2 eV": 4.3, "3 eV": 8.2, "5 eV": 3.9}, "plasmonic_quality_−ε1/ε2_at_633_nm": 3.5, "colour_CIELAB": {"L*": 91, "a*": 2, "b*": 20, "C*": 20}, "sunlight_absorbed_by_an_opaque_piece_percent": 18, "daylight_through_a_10_nm_film_percent": 46, "width_of_hyperbolic_range_eV": 0.0, "absorption_of_a_small_sphere_in_water_um2_per_um3": {"400 to 700 nm": 23, "700 to 1350 nm": 1.5}, "mean_interband_ε2_from_800_to_2500_nm": 30}, "ground_state": {"method": "r²SCAN", "program": "dft", "energy_above_hull_meV_per_atom": 47, "magnetic_order": "none"}, "notes_on_the_results": {"notes": ["The free electrons' plasma energy is 7.85 eV (7.9 across c and 7.7 along c). The mean ε₁ first rises through zero at 8.46 eV, but with an ε₂ of 2.1 that is too damped to count as a plasmon. With such a loss a zero counts only if its width is under a fifth of its energy, and this one's width is 6.49 eV. The mean ε has no plasmon up to 22 eV.", "Up to 8 eV, the mean ε₂ of the transitions between bands has a local peak of 9.4 at 2.8 eV. It is already over 1 at 0.3 eV, the lowest energy that is looked at, so no onset is given.", "Between 0.5 and 5 eV, a small sphere of it in water absorbs with its most prominent peak at 2.49 eV, where its cross-section for each volume is 41 μm² per μm³ and ε is −5.5 + 5.7i. By 5 eV that cross-section has risen further, to 101. The sphere's plasmon needs ε₁ near −3.5 and a small ε₂."]}, "run_times": {"this_property": ["r²SCAN single point with independent-particle optics (8 atoms, 432 k-points, 116 bands, k·p interpolation between the k-points): 99 s on 4 vCPUs (AMD EPYC)."]}}